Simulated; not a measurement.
{"formula": "Mg3(BO3)(OH)2F", "space_group": "Pm", "property": "effective masses", "method": {"name": "r²SCAN without spin–orbit coupling or phonons, as the bare bands' conductivity masses, averaged over each edge's carriers at 300 K", "program": "The DFT code and BoltzTraP2 26.3.1", "known_error": "We have no test on bands as narrow as its holes', whose masses depend strongly on the functional, and whose real carriers often hop as small polarons, while in our tests the electrons' masses of 12 semiconductors were 8% off HSE06's."}, "notes": ["A carrier's mass is the harmonic mean over directions.", "The distance to the next band is the least at one k-point, among the states within 0.1 eV of the edge.", "A density-of-states mass gives the effective density of states at 300 K, and can lie under the conductivity mass where a band isn't parabolic.", "Values are capped at 50 mₑ. A heavier mass is only rough, and the interpolation's noise can make it far too light.", "Coordinates of k are in the reciprocal axes of the conventional cell.", "The remaining notes are on the crystal's structure and ground state.", "The gap in r²SCAN is typically 20 to 30% too narrow, by our tests."], "structure": {"cell": {"a": 8.925, "b": 3.117, "c": 8.943, "beta": 119.62}, "sites": [["Mg", "1a", 0, 0, 0], ["Mg", "1a", 0.2864, 0, 0.5927], ["Mg", "1a", 0.5921, 0, 0.3061], ["Mg", "1b", 0.255, 0.5, 0.9351], ["Mg", "1b", 0.659, 0.5, 0.6262], ["Mg", "1b", 0.9706, 0.5, 0.345], ["H", "1a", 0.4889, 0, 0.9882], ["H", "1a", 0.5988, 0, 0.7953], ["H", "1a", 0.788, 0, 0.1234], ["H", "1b", 0.7785, 0.5, 0.9519], ["B", "1a", 0.9607, 0, 0.6346], ["B", "1b", 0.2943, 0.5, 0.3001], ["O", "1a", 0.0275, 0, 0.5232], ["O", "1a", 0.0723, 0, 0.811], ["O", "1a", 0.4259, 0, 0.0495], ["O", "1a", 0.5364, 0, 0.6721], ["O", "1a", 0.7835, 0, 0.5673], ["O", "1a", 0.9113, 0, 0.174], ["O", "1b", 0.183, 0.5, 0.124], ["O", "1b", 0.2286, 0.5, 0.4122], ["O", "1b", 0.4713, 0.5, 0.3639], ["O", "1b", 0.8322, 0.5, 0.8816], ["F", "1b", 0.3224, 0.5, 0.7535], ["F", "1b", 0.7188, 0.5, 0.2708]], "relaxed_in": "r²SCAN", "starting_structure": "a calculated one from the Materials Project"}, "values": {"electron_mass_mₑ": 0.8, "electron_masses_by_direction_mₑ": {"along b": 0.7, "at 20° from a": 0.83, "at 20° from the normal to the ab plane": 0.88}, "electron_density_of_states_mass_mₑ": 0.76, "effective_density_of_conduction_states_at_300_K_per_cm3": 1.7e+19, "conduction_bottom_at": "Γ", "distance_to_the_next_conduction_band_eV": 2.36, "hole_mass_mₑ": 48, "hole_masses_by_direction_mₑ": {"at 15° from c": 26, "along b": "over 50", "at 15° from the normal to the bc plane": "over 50"}, "hole_density_of_states_mass_mₑ": 25, "effective_density_of_valence_states_at_300_K_per_cm3": 3.1e+21, "valence_top_at": "zone-boundary point k = (0, 0.5, 0.5)", "distance_to_the_next_valence_band_eV": 0.05}, "ground_state": {"method": "r²SCAN", "program": "dft", "energy_above_hull_meV_per_atom": 0, "magnetic_order": "none"}, "notes_on_the_results": {"notes": ["Holes, whose edge lies at the zone-boundary point k = (0, 0.5, 0.5): 26.5 mₑ at 15° from c, 67 along b and 95 at 15° from the normal to the bc plane, with a harmonic mean of 47.5. Their density-of-states mass, with all bands and valleys, is 24.9 mₑ. At the edge's own wavevector, the next band lies 0.15 eV lower. Among the states within 0.1 eV of the edge, that vertical distance falls to about 0.05 eV."]}, "run_times": {"this_property": ["r²SCAN single point with band energies, 5 runs (24 atoms, 48 k-points): from 14 s (bands at 72 k-points) to 44 s (bands at 320 k-points) on 16 vCPUs (Intel Xeon), summing to 3.0 min.", "r²SCAN single point with band energies (24 atoms, 48 k-points, bands at 1 k-point): 22 s on 4 vCPUs (Intel Xeon).", "BoltzTraP2, band interpolation and Boltzmann transport (24 atoms, 6 bands, 415 irreducible k-points): 8 s on 4 vCPUs (AMD EPYC).", "Together these used 49 vCPU-minutes."]}}